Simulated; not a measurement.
{"formula": "Sc2VO4(AsO4)", "space_group": "I-4m2", "property": "elastic stiffness", "method": {"name": "r²SCAN, from the stresses under strains of about 1% with the atoms relaxed, at 0 K", "program": "dft", "known_error": "In our tests of r²SCAN on semiconductors and insulators without moments, the bulk modulus was typically 6% from the measured one (167 crystals), and the shear modulus 4%, mostly too high (57)."}, "notes": ["The constants are the independent ones, in Voigt's notation, with x along a and y in the plane of a and b.", "The first three moduli are a polycrystal's, as Hill's means of Reuss's and Voigt's bounds, and they give the sound speeds and the Debye temperature. The hydrostatic bulk modulus is a single crystal's, in the limit of zero pressure. The minimum conductivity is Cahill's estimate of what vibrations alone would carry in the same solid fully disordered, at high temperature, and isn't the crystal's.", "An elastically stable crystal can still have unstable vibrations.", "The remaining notes are on the crystal's structure and ground state.", "In our tests on thirteen oxides of pentavalent V, the gap in r²SCAN was from 13% narrower than the measured one to 30% wider, and more often wider."], "values": {"bulk_modulus_GPa": 163, "shear_modulus_GPa": 63.9, "young_modulus_GPa": 170, "poisson_ratio": 0.33, "elastically_stable": true, "elastic_constants_GPa": {"C11": 274, "C12": 70.5, "C13": 114, "C33": 344, "C44": 55.0, "C66": 36.1}, "density_g_per_cm3": 4.09, "hydrostatic_bulk_modulus_GPa": 161, "bulk_modulus_bounds_GPa": [161, 166], "shear_modulus_bounds_GPa": [59.1, 68.7], "universal_anisotropy_index": 0.85, "bulk_over_shear_modulus": 2.55, "young_moduli_along_x_y_z_GPa": [232, 232, 268], "linear_compressibilities_along_x_y_z_per_TPa": [2.48, 2.48, 1.25], "longitudinal_sound_speed_km_per_s": 7.79, "transverse_sound_speed_km_per_s": 3.95, "mean_sound_speed_km_per_s": 4.43, "debye_temperature_K": 582, "minimum_lattice_thermal_conductivity_W_per_m_K": 1.7}, "structure": {"cell": {"a": 6.753, "c": 6.119}, "sites": [["Sc", "2a", 0, 0, 0], ["Sc", "2c", 0, 0.5, 0.25], ["V", "2b", 0, 0, 0.5], ["As", "2d", 0, 0.5, 0.75], ["O", "8i", 0.1915, 0, 0.6806], ["O", "8i", 0.3123, 0, 0.0687]], "relaxed_in": "r²SCAN", "starting_structure": "a calculated one, made by putting other elements into a structure from the Materials Project or the Crystallography Open Database and relaxing it with the learned potential PET-OMat"}, "ground_state": {"method": "r²SCAN", "program": "dft", "energy_above_hull_meV_per_atom": 1, "magnetic_order": "none"}, "run_times": {"this_property": ["r²SCAN relaxation in a fixed cell for the elastic constants, 2 runs (12 atoms, 5×5×5 k-mesh): 17 s (6 steps) and 20 s (5 steps) on 16 vCPUs (AMD EPYC).", "r²SCAN relaxation in a fixed cell for the elastic constants, 3 runs (12 atoms, 5×5×5 k-mesh): from 14 s (1 step) to 34 s (4 steps) on 4 vCPUs (AMD EPYC), summing to 80 s.", "Together these used 15 vCPU-minutes."]}}